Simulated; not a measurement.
{"formula": "CaZrO3", "space_group": "I4/mcm", "property": "elastic stiffness", "method": {"name": "r²SCAN, from the stresses under small strains with the atoms relaxed, at 0 K", "program": "dft", "known_error": "In our tests of r²SCAN on semiconductors and insulators without moments, the bulk modulus was typically 6% from the measured one (167 crystals), and the shear modulus 4%, mostly too high (57)."}, "notes": ["The remaining notes are on the crystal's structure and ground state.", "The gap in r²SCAN is typically 20 to 30% too narrow, by our tests."], "caution": "Some of these results are doubtful; see the notes after them.", "values": {"bulk_modulus_GPa": null, "shear_modulus_GPa": null, "young_modulus_GPa": null, "poisson_ratio": null, "elastically_stable": null, "elastic_constants_GPa": null, "density_g_per_cm3": 4.52}, "measured": ["Measured on CaZrO3 (perovskite type, Pnma): density 4.621 g/cm³ (X-ray cell volume)."], "structure": {"cell": {"a": 5.657, "c": 8.238}, "sites": [["Ca", "4b", 0, 0.5, 0.25], ["Zr", "4c", 0, 0, 0], ["O", "4a", 0, 0, 0.25], ["O", "8h", 0.1736, 0.6736, 0]], "relaxed_in": "r²SCAN", "starting_structure": "a guess, made by putting other elements into a known structure and scaling its cell"}, "ground_state": {"method": "r²SCAN", "program": "dft", "energy_above_hull_meV_per_atom": 73, "magnetic_order": "none"}, "notes_on_the_results": {"notes": ["A strain of about 1% moves atoms by up to 0.47 Å, and that cell ends about 34 meV per atom below the relaxed crystal. So the crystal is unstable, or only a small barrier keeps it from a lower structure, and there are no reliable elastic constants. Atoms of the site O1, counting that element's sites in the structure's order, move furthest, one of them roughly along b, under the strain ε₂ = +1%, ε₅ = −1.5% (x along a and y in the plane of a and b).", "A linear fit to the stresses all the same gives, in GPa, C₁₁ = 298, C₁₂ = 114, C₁₃ = 101, C₃₃ = 408, C₄₄ = 47.5, C₆₆ = 107 (atoms relaxed under strains of about 1%, x along a and y in the plane of a and b). Hill's mean of those gives a bulk modulus of 181 GPa and a shear modulus of 79.0 GPa. These numbers may be far off, and don't count as results.", "That fit includes the lower structure's stress, so its numbers aren't this crystal's.", "The remaining notes are on the crystal's structure and ground state.", "The crystal lies 73 meV per atom above another structure of this formula, a measured one (COD 1532747) in space group Pnma."]}, "run_times": {"this_property": ["r²SCAN relaxation in a fixed cell for the elastic constants, 2 runs (10 atoms, 5×5×5 k-mesh, 7 steps): 10 s each on 16 vCPUs (AMD EPYC).", "r²SCAN relaxation in a fixed cell for the elastic constants, 2 runs (10 atoms, 5×5×5 k-mesh, 5 steps): 16 to 17 s each on 4 vCPUs (Intel Xeon).", "Together these used 7.5 vCPU-minutes."]}}